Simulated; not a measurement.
{"material": "amorphous Si₅₇Mg₃₇Ge₆ oxide", "family": "silicate glasses and oxynitrides", "design": {"base": "Si", "second": "Mg", "second_percent": 37, "third": "Ge", "third_percent": 6, "fourth": null, "fourth_percent": 0, "nitrogen": 0}, "nominal_atomic_percent": {"Ge": 2.28, "Mg": 14.07, "O": 61.98, "Si": 21.67}, "method": "One cell of this glass, which learned potentials quenched from the melt and DFT then relaxed. One cell's values scatter about the glass's. Springs kept the hot anions from pairing. So fast a quench leaves more disorder than a real glass has, and the composition may really crystallise or unmix. VASP then calculated the cells in r²SCAN+rVV10 at one k-point, without spin. A cell counts as relaxed if no force is over 0.15 eV/Å. A learned potential proposes how the ions follow a strain or a field, and directions in which it slides are pinned. That can leave one cell's modulus a fifth too high. The moduli are Voigt's averages, an upper bound. Neighbours are counted within 1.32 times the cation's usual distance to its three nearest anions, and their means are over the cations. The mean bond length averages each kind of bond's median. The formation energy is from the elements' crystals and molecules, whose runs had their own cutoff and k-meshes, with no correction. The electrons' responses are plain r²SCAN's. The spectrum is of independent electrons on a finer mesh, with the empty bands raised by HSE06's shift. Tauc's line is fitted where α is 30,000 to 200,000 per cm, and no gap is given where it ends well below the cells' lowest transitions. The index is at 633 nm, from ε∞ in a finite field, with that spectrum's dispersion.", "check_against_measurements": {"summary": "Against measurements on dense films and bulk glasses of oxides and oxynitrides, this method's mean error, and its root-mean-square error in a change, were: density 1% low and 5% (45 cases); Young's modulus 18% low and 21% (29 cases); index 1% high and 3% (34 cases); dielectric constant κ 3% low and 37% (76 cases); Tauc gap 13% low and 23% (31 cases, and 1 with no value). Over amorphous materials of all sorts, they were 1% high and 2% for 50 bond lengths, and 1% high and 13% for 53 coordination numbers. No formation energy or thermal conductivity was compared.", "properties": {"density": {"bar": "met", "least_change_taken_as_resolved": "12%"}, "Young's modulus": {"bar": "missed, with an error in a change of 21% (23% among films), against a bar of 11% and 64% for predicting no change", "least_change_taken_as_resolved": "26%"}, "refractive index": {"bar": "missed, with an error in a change of 4.1% among films, against a bar of 3.5% and 19% for predicting no change", "least_change_taken_as_resolved": "7%"}, "dielectric constant κ": {"bar": "missed, with an error in a change of 37% (45% among films), against a bar of 15% and 90% for predicting no change", "least_change_taken_as_resolved": "57%"}, "Tauc gap": {"bar": "missed, with an error in a change of 23%, against a bar of 9% and 39% for predicting no change", "least_change_taken_as_resolved": "26%"}, "mean bond length": {"bar": "missed, with an error in a change of 2.7% among films, against a bar of 2% and 22% for predicting no change", "least_change_taken_as_resolved": "4%"}, "mean coordination number": {"bar": "missed, with an error in a change of 13% (15% among films), against a bar of 10% and 69% for predicting no change", "least_change_taken_as_resolved": "17%"}}}, "atoms_in_the_cell": {"Ge": 3, "Mg": 14, "O": 62, "Si": 21}, "density_g_per_cm3": 2.794, "youngs_modulus_gpa": 81.609, "mean_coordination": 4.211, "mean_bond_length_angstrom": 1.787, "formation_energy_ev_per_atom": -2.859, "bulk_modulus_gpa": 54.528, "shear_modulus_gpa": 32.629, "failures": [], "structure_from_the_learned_potential": {"cubic_cell_side_angstrom": 10.872, "positions_angstrom": {"Ge": [[3.465, 6.803, 7.642], [6.668, 0.793, 8.363], [8.799, 7.971, 9.767]], "Mg": [[9.116, 8.016, 6.693], [9.245, 6.47, 3.471], [1.127, 8.613, 9.527], [1.808, 0.559, 2.309], [9.884, 1.017, 2.231], [3.836, 0.135, 4.895], [2.855, 7.85, 4.349], [6.762, 0.617, 0.745], [0.173, 8.97, 3.262], [0.332, 0.03, 5.359], [10.179, 10.427, 8.052], [8.902, 2.565, 10.408], [0.04, 5.143, 6.195], [10.382, 5.288, 9.543]], "O": [[7.686, 6.713, 9.275], [7.044, 9.045, 5.757], [3.348, 9.824, 9.302], [6.042, 3.969, 5.986], [10.787, 6.998, 6.702], [7.905, 2.904, 3.901], [8.532, 10.719, 1.47], [4.045, 10.273, 6.679], [2.522, 7.435, 6.314], [0.888, 9.219, 7.636], [9.515, 9.854, 5.902], [8.683, 2.484, 1.45], [9.244, 8.356, 2.723], [7.715, 0.523, 6.971], [5.551, 1.991, 7.727], [7.841, 0.322, 4.316], [2.114, 6.597, 8.744], [8.823, 9.022, 8.386], [4.516, 3.573, 3.437], [5.867, 10.163, 8.652], [6.21, 6.602, 6.367], [6.224, 4.985, 0.05], [1.066, 5.024, 10.612], [4.298, 9.318, 3.954], [4.422, 8.113, 1.699], [4.922, 0.338, 0.215], [8.015, 8.432, 0.366], [2.355, 7.451, 0.125], [8.617, 5.057, 2.419], [10.408, 7.309, 9.867], [10.858, 5.511, 4.227], [4.615, 7.994, 8.089], [4.596, 3.044, 0.91], [0.238, 0.016, 3.374], [0.269, 10.452, 9.831], [6.105, 1.577, 2.525], [3.72, 2.826, 5.999], [6.629, 9.384, 2.339], [10.455, 4.071, 7.773], [1.199, 3.582, 5.287], [3.467, 6.028, 4.249], [4.143, 5.458, 1.769], [3.721, 5.152, 10.193], [6.55, 4.713, 8.345], [0.502, 1.276, 1.048], [5.727, 1.535, 5.065], [1.032, 8.867, 5.025], [1.863, 8.18, 2.62], [2.642, 9.956, 0.916], [2.033, 1.012, 5.343], [2.038, 4.235, 2.871], [1.743, 2.6, 7.6], [10.48, 1.28, 7.087], [4.204, 5.293, 7.324], [8.655, 4.416, 9.984], [2.431, 1.163, 10.265], [10.79, 2.169, 9.552], [7.524, 1.294, 9.787], [10.423, 3.143, 3.177], [3.527, 1.211, 2.854], [6.089, 7.406, 3.816], [8.415, 6.969, 5.158]], "Si": [[6.896, 7.486, 5.208], [0.146, 2.549, 7.929], [2.291, 5.924, 10.268], [4.58, 2.319, 2.388], [5.271, 2.58, 6.254], [2.852, 8.368, 1.385], [8.192, 9.183, 1.787], [6.937, 1.627, 3.948], [3.55, 4.891, 3.182], [1.035, 8.147, 6.47], [0.71, 4.141, 3.77], [5.801, 5.192, 7.013], [4.442, 9.632, 8.054], [3.49, 10.831, 10.591], [7.997, 10.386, 5.74], [8.843, 3.536, 2.668], [0.808, 0.991, 10.392], [7.283, 5.207, 9.702], [5.347, 8.599, 2.956], [4.71, 4.634, 0.503], [2.173, 2.44, 6.046]]}}, "structure_relaxed_by_dft": {"cubic_cell_side_angstrom": 10.834, "positions_angstrom": {"Ge": [[3.444, 6.748, 7.625], [6.644, 0.78, 8.335], [8.76, 7.971, 9.749]], "Mg": [[9.056, 7.976, 6.717], [9.202, 6.449, 3.46], [1.126, 8.602, 9.5], [1.791, 0.575, 2.326], [9.84, 1.008, 2.211], [3.835, 0.122, 4.889], [2.828, 7.813, 4.339], [6.766, 0.645, 0.73], [0.172, 8.934, 3.246], [0.319, 0.031, 5.336], [10.148, 10.411, 8.029], [8.883, 2.568, 10.369], [0.038, 5.141, 6.163], [10.356, 5.298, 9.501]], "O": [[7.699, 6.696, 9.168], [7.004, 9.008, 5.737], [3.34, 9.786, 9.278], [6.039, 3.931, 5.958], [10.736, 6.979, 6.7], [7.873, 2.888, 3.908], [8.515, 10.663, 1.426], [4.044, 10.221, 6.664], [2.512, 7.403, 6.298], [0.891, 9.205, 7.615], [9.484, 9.805, 5.901], [8.626, 2.464, 1.447], [9.208, 8.326, 2.721], [7.675, 0.538, 6.925], [5.502, 1.97, 7.715], [7.828, 0.302, 4.285], [2.071, 6.553, 8.707], [8.781, 9.043, 8.382], [4.523, 3.554, 3.42], [5.873, 10.094, 8.63], [6.164, 6.573, 6.348], [6.217, 5.02, 0.042], [1.048, 5.006, 10.607], [4.265, 9.27, 3.943], [4.417, 8.091, 1.674], [4.927, 0.355, 0.21], [7.931, 8.35, 0.388], [2.351, 7.437, 0.109], [8.546, 5.046, 2.415], [10.377, 7.317, 9.858], [10.832, 5.512, 4.2], [4.595, 7.933, 8.095], [4.609, 3.043, 0.888], [0.217, 0.012, 3.358], [0.275, 10.432, 9.813], [6.095, 1.556, 2.508], [3.707, 2.814, 5.954], [6.607, 9.367, 2.365], [10.427, 4.082, 7.739], [1.186, 3.563, 5.262], [3.453, 5.997, 4.251], [4.14, 5.45, 1.766], [3.71, 5.148, 10.147], [6.543, 4.681, 8.309], [0.509, 1.313, 1.054], [5.703, 1.497, 5.05], [1.026, 8.829, 5.004], [1.854, 8.141, 2.606], [2.633, 9.939, 0.919], [2.027, 0.991, 5.31], [2.043, 4.205, 2.849], [1.745, 2.586, 7.574], [10.435, 1.291, 7.042], [4.178, 5.234, 7.294], [8.645, 4.418, 9.958], [2.44, 1.185, 10.221], [10.752, 2.174, 9.512], [7.514, 1.298, 9.748], [10.374, 3.14, 3.16], [3.518, 1.206, 2.83], [6.063, 7.355, 3.793], [8.384, 6.926, 5.159]], "Si": [[6.861, 7.445, 5.19], [0.145, 2.557, 7.891], [2.272, 5.903, 10.239], [4.579, 2.306, 2.36], [5.25, 2.553, 6.233], [2.845, 8.347, 1.373], [8.147, 9.143, 1.785], [6.913, 1.603, 3.937], [3.552, 4.867, 3.174], [1.028, 8.121, 6.456], [0.71, 4.13, 3.743], [5.777, 5.152, 6.983], [4.44, 9.573, 8.04], [3.489, 10.808, 10.556], [7.969, 10.34, 5.717], [8.789, 3.525, 2.662], [0.818, 1.015, 10.361], [7.276, 5.206, 9.652], [5.325, 8.56, 2.947], [4.709, 4.638, 0.49], [2.164, 2.422, 6.016]]}}, "run_times": ["melt and quench on the learned potential PET-MAD-S 1.6 (with VASP's single points, to correct its pressure), 6 runs (97 to 100 atoms): 4,791 to 7,715 s each on 4 vCPUs (AMD EPYC).", "r²SCAN+rVV10 relaxation in VASP, 6 runs (97 to 100 atoms): 326 to 623 s each on 16 vCPUs (AMD EPYC, Intel Xeon).", "r²SCAN response to a field in VASP, 4 runs (100 atoms): 896 to 1,931 s each on 16 vCPUs (AMD EPYC).", "r²SCAN+rVV10 force constants in VASP, 4 runs (100 atoms): 839 to 1,338 s each on 16 vCPUs (AMD EPYC).", "r²SCAN+rVV10 elastic constants in VASP, 6 runs (97 to 100 atoms): 1,202 to 2,142 s each on 16 vCPUs (AMD EPYC, Intel Xeon).", "HSE06 levels in VASP, 4 runs (100 atoms): 109 to 216 s each on 16 vCPUs (AMD EPYC).", "r²SCAN optical spectrum in VASP, 4 runs (100 atoms): 380 to 571 s each on 16 vCPUs (AMD EPYC, Intel Xeon)."]}